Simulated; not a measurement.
{"formula": "BaAuGa3", "space_group": "Cmcm", "property": "relaxed structure and formation energy", "method": {"name": "r²SCAN", "program": "dft", "known_error": "On alloys and other crystals with few anions or none in our tests, it missed measured formation enthalpies by 0.05 eV per atom and volumes by 1.5% on average. Its competing phases and elements may have used any of our builds. Put on one zero, their energies agreed within 0.13 meV per atom in nine of ten, but about one magnetic run in fifty ended in another state."}, "notes": ["A learned potential took the relaxation's first steps, and DFT finished it. No distortion of lower symmetry was looked for, except any that an order of spins or orbitals brings, so the crystal may be unstable against one.", "The values with spin–orbit coupling rest on a further run, with no atom moved. All the others leave it out.", "The hull is built from a list of measured and predicted phases of these elements, in the same method. Most of those were relaxed by a learned potential and then loosely by DFT, which in a few left the potential's cell as it was.", "In our tests the cohesive energies of 22 transition metals missed by 0.4 eV per atom on average, and a compound carries its elements' errors in proportion.", "The states at the Fermi level are averaged over about 0.1 eV.", "A label such as Ga1 counts that element's sites, in the structure's order.", "The formation energy is relative to bcc Ba, fcc Au and α-Ga."], "caution": "Some of these results are doubtful; see the notes after them.", "structure": {"cell": {"a": 6.553, "b": 10.876, "c": 6.295}, "sites": [["Ba", "4c", 0, 0.2374, 0.25], ["Au", "4c", 0, 0.888, 0.25], ["Ga", "4c", 0, 0.6419, 0.25], ["Ga", "8e", 0.274, 0, 0]], "relaxed_in": "r²SCAN", "before_relaxation": {"source": "a guess, made by putting other elements into another crystal's structure, and relaxing or resizing it with learned potentials", "space_group": "Cmcm", "cell": {"a": 6.513, "b": 10.83, "c": 6.381}, "sites": [["Ba", "4c", 0, 0.2405, 0.25], ["Au", "4c", 0, 0.887, 0.25], ["Ga", "4c", 0, 0.6407, 0.25], ["Ga", "8e", 0.2693, 0, 0]]}}, "values": {"formation_energy_eV_per_atom": -0.595, "energy_above_hull_meV_per_atom": 0, "cohesive_energy_eV_per_atom": 3.39, "band_gap_eV": 0.0, "states_at_fermi_level_per_eV_per_atom": 0.35, "unenhanced_sommerfeld_coefficient_mJ_per_K2_per_mol_of_atoms": 0.82, "density_g_per_cm3": 8.05, "volume_Å3_per_atom": 22.43, "magnetic_order": "none", "formation_energy_with_spin_orbit_eV_per_atom": -0.604, "band_gap_with_spin_orbit_eV": 0.0, "states_at_fermi_level_with_spin_orbit_per_eV_per_atom": 0.35, "dimensions_of_bonding": 3, "is_polar": false, "nearest_neighbours_Å": {"Ga–Ga": 2.66, "Au–Ga": 2.68, "Ba–Ga": 3.41}, "neighbours": {"Ba": "12 Ga at 3.41 to 3.58 Å and 5 Au (2 at 3.43, 2 at 3.66 and 1 at 3.80 Å)", "Au": "5 Ga at 2.68 Å and 5 Ba (2 at 3.43, 2 at 3.66 and 1 at 3.80 Å)", "Ga1": "4 Ga at 2.66 Å, 1 Au at 2.68 Å and 4 Ba (2 at 3.41 and 2 at 3.44 Å)", "Ga2": "5 Ga (2 at 2.66, 1 at 2.96 and 2 at 3.15 Å), 2 Au at 2.68 Å and 4 Ba (2 at 3.52 and 2 at 3.58 Å)"}, "shortest_distances_of_other_pairs_Å": {"Au–Au": 3.98}, "lowest_mixture_of_other_formulas": [{"formula": "Ba2AuGa7", "space_group": "P4mm", "share_of_atoms": 0.5, "formation_energy_eV_per_atom": -0.545, "structure_is_by_analogy": true}, {"formula": "Ba2Au3Ga5", "space_group": "Ibam", "share_of_atoms": 0.5, "formation_energy_eV_per_atom": -0.602, "structure_is_from": "OQMD"}], "energy_above_that_mixture_meV_per_atom": -22}, "notes_on_the_results": {"notes": ["Learned potentials relaxed some other structures of this formula and put them higher, and DFT didn't calculate them, so one may still be lower. The nearest is in space group I4mm, and is estimated to lie about 10 meV per atom higher.", "The relaxed crystal is itself among the listed phases, one built by analogy with a form of BaAuCd₃.", "No moments survive from a start with parallel spins."]}, "run_times": {"relaxation_and_ground_state": ["The learned potential PET-MAD, first guess at the structure, which DFT may not use (10 atoms): 7 s on 4 vCPUs (AMD EPYC).", "r²SCAN single point, 4 runs (10 atoms): from 9 s (160 k-points, light settings) to 25 s (384 k-points) on 4 vCPUs (AMD EPYC), summing to 61 s.", "r²SCAN relaxation (10 atoms, 180 k-points, 6 steps): 13 s on 16 vCPUs (AMD EPYC).", "r²SCAN single point with band energies (10 atoms, 192 k-points, bands at 186 k-points): 20 s on 16 vCPUs (AMD EPYC).", "r²SCAN single point with density of states (10 atoms, 105 k-points, 840-point k-mesh for the density of states): 10 s on 16 vCPUs (AMD EPYC).", "r²SCAN+SOC single point with density of states (10 atoms, 105 k-points, 840-point k-mesh for the density of states): 42 s on 16 vCPUs (AMD EPYC).", "Together these used 27 vCPU-minutes."]}}